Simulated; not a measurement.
{"formula": "BaHfS3", "space_group": "R-3c", "property": "effective masses", "method": {"name": "r²SCAN without spin–orbit coupling or phonons, as the bare bands' conductivity masses, averaged over each edge's carriers at 300 K", "program": "The DFT code and BoltzTraP2 26.3.1", "known_error": "In our tests against HSE06 with spin–orbit coupling, r²SCAN's mean masses were 8% off for the electrons of 12 semiconductors and 13% off for the holes of nine, which were mostly too light."}, "notes": ["A carrier's mass is the harmonic mean over directions.", "The distance to the next band is the least at one k-point, among the states within 0.1 eV of the edge.", "The remaining notes are on the crystal's structure and ground state.", "The gap in r²SCAN is typically 20 to 30% too narrow, by our tests.", "With spin–orbit coupling a gap in r²SCAN is usually too narrow, so it needn't be nearer the real one than the gap without."], "caution": "The crystal's structure or ground state is in some doubt; see the notes after the results.", "structure": {"cell": {"a": 7.092, "c": 17.005}, "sites": [["Ba", "6a", 0, 0, 0.25], ["Hf", "6b", 0, 0, 0], ["S", "18e", 0.4467, 0, 0.25]], "relaxed_in": "r²SCAN", "starting_structure": "a calculated one from the Alexandria database"}, "values": {"electron_mass_mₑ": 0.39, "electron_masses_by_direction_mₑ": {"in the ab plane": 0.41, "along c": 0.35}, "electron_density_of_states_mass_mₑ": 1.1, "effective_density_of_conduction_states_at_300_K_per_cm3": 2.9e+19, "conduction_bottom_at": "Γ", "distance_to_the_next_conduction_band_eV": 0.0, "hole_mass_mₑ": 1.3, "hole_masses_by_direction_mₑ": {"in the ab plane": 1.3, "along c": 1.3}, "hole_density_of_states_mass_mₑ": 3.3, "effective_density_of_valence_states_at_300_K_per_cm3": 1.5e+20, "valence_top_at": "Γ", "distance_to_the_next_valence_band_eV": 0.06}, "ground_state": {"method": "r²SCAN", "program": "dft", "energy_above_hull_meV_per_atom": 7, "magnetic_order": "none"}, "notes_on_the_results": {"notes": ["Two bands meet at the conduction bottom, to within 5 meV.", "The remaining notes are on the crystal's structure and ground state.", "The crystal lies 7 meV per atom above another structure of this formula, one from the Materials Project in space group Pnma."]}, "run_times": {"this_property": ["r²SCAN single point with band energies (10 atoms, 50 k-points, bands at 32 k-points): 13 s on 4 vCPUs (AMD EPYC).", "r²SCAN single point with band energies, 5 runs (10 atoms, 50 k-points): from 14 s (bands at 257 k-points) to 20 s (bands at 320 k-points) on 16 vCPUs (AMD EPYC), summing to 86 s.", "BoltzTraP2, band interpolation and Boltzmann transport (10 atoms, 9 bands, 699 irreducible k-points): 25 s on 4 vCPUs (AMD EPYC).", "Together these used 25 vCPU-minutes."]}}